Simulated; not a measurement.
{"formula": "SrSi", "space_group": "Cmcm", "property": "Seebeck coefficient against doping and temperature", "of": {"carriers": "electrons"}, "method": {"name": "Boltzmann equation at a constant relaxation time, on HSE06's bands with spin–orbit coupling, as our own script fitted them to its levels and r²SCAN's", "program": "The DFT code and BoltzTraP2 26.3.1", "known_error": "In our tests on five undoped semimetals at 300 K, it had the wrong sign in two, and missed the measured coefficients by 8 to 79 μV/K, while it gave another, Fe₂VAl, a false gap of about 1 eV. In later tests with the DFT code on ScAs and WSi₂, whose bands overlap by over 1 eV, it had the right signs, and missed their small coefficients by up to 7 μV/K. Our only test on a doped crystal whose bands overlap by over 0.1 eV in r²SCAN was Cu₃SbSe₄, which is really a semiconductor, and there it missed measured coefficients by up to 370 μV/K."}, "notes": ["BoltzTraP2 interpolated the bands from 831 k-points that symmetry leaves distinct, and misses further points near the edges by about 4 meV.", "Each mass is that of one parabolic band with as many electrons and the same conductivity or Seebeck coefficient. Those are of the electrons alone, and count the undoped crystal's own among them.", "The values without an axis are for grains of all orientations side by side.", "While one sign of carrier conducts, the coefficient depends on how the relaxation time changes with energy, and not on its length. The second set of values has scattering in proportion to the density of states, which in doped crystals missed measurements by more, nearly always falling short, and sometimes had the wrong sign. Among undoped semimetals it had the measured sign in CoSi, NbP, NbAs, TaAs and ScAs, but on r²SCAN's bands not in Fe₂VAl.", "Doping only moves the Fermi level in the static crystal's bands, which is crude at 10²¹ per cm³. Phonon drag and polarons are left out, and whether the crystal can be so doped or so heated isn't calculated."], "caution": "Some of these results are doubtful; see the notes after them.", "structure": {"cell": {"a": 4.825, "b": 11.321, "c": 4.054}, "sites": [["Sr", "4c", 0, 0.1385, 0.25], ["Si", "4c", 0, 0.4363, 0.25]], "relaxed_in": "r²SCAN", "starting_structure": "a measured one from the Crystallography Open Database"}, "values": {"seebeck_coefficient_microvolt_per_K": null}, "ground_state": {"method": "r²SCAN", "program": "dft", "energy_above_hull_meV_per_atom": 0, "magnetic_order": "none"}, "notes_on_the_results": {"notes": ["The interpolation puts a band edge 42 meV beyond every calculated level, which is more than our check allows. So the figures are only a guide, and aren't counted as this crystal's values.", "The bands are r²SCAN's, corrected by a fit to HSE06's own levels at 86 k-points. Near the edges the fit misses a point that is left out of it by about 11 meV, on average.", "The bands have an overlap of 0.72 eV, against an overlap of 0.65 eV in r²SCAN with spin–orbit coupling. A narrow gap or an overlap can change much with the method, and these results with it.", "Within 0.3 eV of their bottom, the conduction bands have minima at a point near k = (0, 0, 0.4) (2 valleys) and at the zone-boundary point k = (0, 1, 0) (one valley, 0.18 eV higher). Here k is in the reciprocal axes of the conventional cell. Valleys with a barrier of under 15 meV between them count as one.", "If the real crystal has a gap, even HSE06 may leave it too narrow or closed, since the structure was relaxed without one, which can move the bonds that set it.", "The undoped crystal's own electrons and holes change the coefficient by 10 μV/K or more up to 10²¹ per cm³ at 300 K, up to 10²¹ at 600 K and up to 10²¹ at 900 K, and the second set's often at heavier doping and lower temperature too. Those values, of which some even have their sign reversed, hang on the overlap, and on giving electrons and holes the same relaxation time.", "The undoped values hang on the overlap, and the coefficient above all on the assumption that electrons and holes have the same relaxation time. At 900 K the two sets disagree even in its sign, so the bands alone don't settle it.", "The highest power factor is sought among the dopings of 10¹⁷ to 10²¹ per cm³ that give the coefficient the carriers' own sign, and leave the Fermi level within 0.5 eV of the overlap. At 300, 600 and 900 K it is still rising at one of those limits. At 300, 600 and 900 K its coefficient is under 100 μV/K in size, so the carriers' own conduction of heat would leave a poor thermoelectric."]}, "run_times": {"this_property": ["r²SCAN+SOC single point with band energies, 8 runs (4 atoms, 480 k-points): from 6 s (bands at 18 k-points) to 21 s (bands at 262 k-points) on 16 vCPUs (AMD EPYC), summing to 94 s.", "Gaussian-process model of a hybrid's correction to the bands, 4 runs: 1 to 3 s each on 4 vCPUs, summing to 8 s.", "HSE06+SOC single point with band energies, 3 runs (4 atoms, 75 k-points, light settings): from 3.2 min (bands at 20 k-points) to 4.4 min (bands at 28 k-points) on 16 vCPUs (AMD EPYC), summing to 12 min.", "BoltzTraP2, band interpolation and Boltzmann transport (4 atoms, 5 bands, 831 irreducible k-points): 26 s on 4 vCPUs (Intel Xeon).", "BoltzTraP2, band interpolation and search for valleys (4 atoms, 5 bands, 831 irreducible k-points): 22 s on 4 vCPUs (Intel Xeon).", "Together these used 3.7 vCPU-hours."]}}